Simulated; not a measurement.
{"formula": "Rh4Ir3Zn", "space_group": "C2/m", "property": "orbital make-up of the electronic states", "method": {"name": "r²SCAN, with Löwdin's projections of the states", "program": "our DFT code", "known_error": "In our tests on 61 crystals, our DFT code and VASP agreed within 0.05 eV on a centre and 1 point on a share nine times in ten, but another choice of orbitals often changes a share by 10 to 60% of itself, and typically moves a centre by 0.1 eV, or by 0.3 for an early metal's d and 0.7 for a metal's p."}, "notes": ["Our DFT code projects the states on free atoms' orbitals, made orthogonal by Löwdin's method, and our own script averages over energy, so counts and shares are approximate.", "A shell's centre is the mean energy of the middle 80% of its filled states, over all its element's atoms, and its marks are the means around their 10% and 90% points. Its count includes its share of the bonds, so a formally empty shell has one too.", "In our tests against measurement (in arXiv:1505.05245 and arXiv:2007.11150), r²SCAN put the d states of Zn and Cd 1.6 to 3.2 eV too high.", "Energies are from the Fermi level, and states are counted down to −12 eV, or −17 for Zn 3d. A shell may have gaps between its marks, so its centre is a mean and needn't be a level. Weight in a distant band can pull a mark far out, and the centre too.", "Densities of states are of both spins, and are converged to about 5%, except beside narrow peaks and in dips. Those at the Fermi level are averaged over about 0.1 eV, so beside a steep edge they take in its tail.", "The rest of the states lies in shells that aren't named, such as most elements' outer s, or in no orbital, as between the atoms. Most metals' empty p shells aren't projected on, so their neighbours' counts and shares take in part of that weight.", "These states are calculated without spin–orbit coupling, which would split Ir 5d."], "structure": {"cell": {"a": 8.501, "b": 3.816, "c": 7.671, "beta": 117.1}, "sites": [["Rh", "4i", 0.2438, 0, 0.869], ["Rh", "4i", 0.2537, 0, 0.3785], ["Ir", "2a", 0, 0, 0], ["Ir", "4i", 0.4976, 0, 0.7569], ["Zn", "2c", 0, 0, 0.5]], "relaxed_in": "r²SCAN", "starting_structure": "a calculated one from the Alexandria database"}, "values": {"filled_shells": {"Rh 4d": {"electrons_per_atom": 8.2, "centre_eV": -3.16, "lower_mark_eV": -6.0, "upper_mark_eV": -0.9}, "Ir 5d": {"electrons_per_atom": 7.8, "centre_eV": -3.68, "lower_mark_eV": -6.2, "upper_mark_eV": -0.9}, "Zn 3d": {"electrons_per_atom": 10.0, "centre_eV": -7.33, "lower_mark_eV": -7.6, "upper_mark_eV": -6.1}}, "states_at_the_fermi_level_per_eV_per_atom": 0.73, "mean_states_per_eV_per_atom_in_ranges_from_the_fermi_level": {"−1.5 to 0 eV": 1.06, "−0.3 to 0 eV": 0.66, "0 to 0.3 eV": 0.99, "0 to 1.5 eV": 0.9}, "shares_at_the_fermi_level_percent": {"Rh 4d": 50, "Ir 5d": 44, "the rest": 6}, "states_at_the_fermi_level_per_eV_per_atom_of_its_element": {"Rh 4d": 0.73, "Ir 5d": 0.86, "Zn 3d": 0.018}}, "ground_state": {"method": "r²SCAN", "program": "our DFT code", "energy_above_hull_meV_per_atom": 26, "magnetic_order": "none"}, "notes_on_the_results": {"notes": ["Within 1.5 eV of the Fermi level the density of states, per eV and atom and averaged over about 0.1 eV, is highest (1.43) at −1.30 eV. Within 1.5 eV of the Fermi level it is lowest (0.30) at the upper end of that range."]}, "run_times": {"this_property": ["Our DFT code, r²SCAN single point with density of states (8 atoms, 10×10×10 k-mesh, 19×19×19 k-mesh for the density of states): 86 s on 16 vCPUs (AMD EPYC)."]}}